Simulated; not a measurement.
{"formula": "La6Rh3Ag", "space_group": "P2_1/m", "property": "orbital make-up of the electronic states", "method": {"name": "r²SCAN, with Löwdin's projections of the states", "program": "our DFT code", "known_error": "In our tests on 61 crystals, our DFT code and VASP agreed within 0.05 eV on a centre and 1 point on a share nine times in ten, but another choice of orbitals often changes a share by 10 to 60% of itself, and typically moves a centre by 0.1 eV, or by 0.3 for an early metal's d and 0.7 for a metal's p."}, "notes": ["Our DFT code projects the states on free atoms' orbitals, made orthogonal by Löwdin's method, and our own script averages over energy, so counts and shares are approximate.", "A shell's centre is the mean energy of the middle 80% of its filled states, over all its element's atoms, and its marks are the means around their 10% and 90% points. Its count includes its share of the bonds, so a formally empty shell has one too.", "Energies are from the Fermi level, and states are counted down to −12 eV, or −17 for La 5d. A shell may have gaps between its marks, so its centre is a mean and needn't be a level. Weight in a distant band can pull a mark far out, and the centre too.", "Densities of states are of both spins, and are converged to about 5%, except beside narrow peaks and in dips. Those at the Fermi level are averaged over about 0.1 eV, so beside a steep edge they take in its tail.", "The rest of the states lies in shells that aren't named, such as most elements' outer s, or in no orbital, as between the atoms. Most metals' empty p shells aren't projected on, so their neighbours' counts and shares take in part of that weight.", "The d shell of La is wide enough to take in part of the neighbours' states, so its weight in the filled states and at the Fermi level can be too high.", "The f shell of La is empty in the free atom, so its count is mixed in from other states, and its weight in the filled states and at the Fermi level depends much on the projection."], "structure": {"cell": {"a": 12.169, "b": 4.221, "c": 12.478, "beta": 110.37}, "sites": [["La", "2e", 0.0433, 0.25, 0.3746], ["La", "2e", 0.2437, 0.25, 0.7877], ["La", "2e", 0.4077, 0.25, 0.5676], ["La", "2e", 0.4433, 0.25, 0.1064], ["La", "2e", 0.7399, 0.25, 0.733], ["La", "2e", 0.9048, 0.25, 0.0506], ["Rh", "2e", 0.0008, 0.25, 0.7942], ["Rh", "2e", 0.4205, 0.25, 0.3403], ["Rh", "2e", 0.6674, 0.25, 0.0487], ["Ag", "2e", 0.7991, 0.25, 0.4343]], "relaxed_in": "r²SCAN", "starting_structure": "a calculated one from the Alexandria database"}, "values": {"filled_shells": {"La 5d": {"electrons_per_atom": 2.1, "centre_eV": -1.88, "lower_mark_eV": -3.4, "upper_mark_eV": -0.2}, "La 4f": {"electrons_per_atom": 0.2, "centre_eV": -2.15, "lower_mark_eV": -3.2, "upper_mark_eV": -0.3}, "Rh 4d": {"electrons_per_atom": 8.3, "centre_eV": -2.75, "lower_mark_eV": -3.3, "upper_mark_eV": -2.3}, "Ag 4d": {"electrons_per_atom": 9.7, "centre_eV": -5.17, "lower_mark_eV": -5.3, "upper_mark_eV": -5.1}}, "states_at_the_fermi_level_per_eV_per_atom": 0.59, "mean_states_per_eV_per_atom_in_ranges_from_the_fermi_level": {"−1.5 to 0 eV": 0.52, "−0.3 to 0 eV": 0.74, "0 to 0.3 eV": 0.77, "0 to 1.5 eV": 1.33}, "shares_at_the_fermi_level_percent": {"La 5d": 68, "La 4f": 6, "Rh 4d": 5, "the rest": 21}, "states_at_the_fermi_level_per_eV_per_atom_of_its_element": {"La 5d": 0.67, "La 4f": 0.061, "Rh 4d": 0.1, "Ag 4d": 0.027}}, "ground_state": {"method": "r²SCAN", "program": "our DFT code", "energy_above_hull_meV_per_atom": 17, "magnetic_order": "none"}, "notes_on_the_results": {"notes": ["Within 1.5 eV of the Fermi level the density of states, per eV and atom and averaged over about 0.1 eV, is highest (1.71) at +1.30 eV. Within 1.5 eV of the Fermi level it is lowest (0.24) at −1.45 eV."]}, "run_times": {"this_property": ["Our DFT code, r²SCAN single point with density of states (20 atoms, 81 k-points, 576-point k-mesh for the density of states): 2.6 min on 16 vCPUs (AMD EPYC)."]}}